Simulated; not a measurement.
{"pair": "Ni–Tc", "atomic_numbers": [28, 43], "series": ["Short-range repulsion between Ni and another atom", "Short-range repulsion between Tc and another atom"], "about": "The energy of two neutral atoms as they're pushed together, over that of the separate atoms in the same method. It sets how an ion scatters and slows in plasma etching, sputtering and implantation. Each value is that of the lowest electronic state found with the nuclei at rest. A real collision can be too fast to stay in that state, and can eject electrons, and in a solid the neighbours change the last few eV.", "method": "All-electron calculations in PySCF, spin-unrestricted, with scalar relativity (spin-free X2C), Gaussian nuclei, density fitting and no spin–orbit coupling. The basis is Dyall's uncontracted all-electron triple-zeta one, to which we added even-tempered diffuse functions, and d and f functions in its gaps. It has no counterpoise correction. Of the functionals, r²SCAN is the main one, and only ωB97M-V has a term for dispersion.", "search": "At each distance r²SCAN searched the spins and the numbers of filled σ, π, δ and φ orbitals, in the like double-zeta basis, with real orbitals and the symmetry C2v. It moved one electron at a time, tried the neighbouring distances' configurations and orbitals, and tried opposite spins on the two atoms. The other methods ranked up to twelve of its configurations within 2 eV of its lowest, in that basis. Its own lowest few and each of theirs were then run in the triple-zeta basis, where each method gives its lowest. They all start from r²SCAN's orbitals, so they can miss a state that it puts higher or lacks, as where Hartree–Fock would part the two spins further, or slide into another of the same symmetry. No solution's stability was tested, so one may be a saddle point, and too high. For each free atom, up to eight within 2 eV were run in every method. A d-block atom was also run from every high-spin filling of its s and d orbitals, and of their hybrids. Under about 100 eV, Hartree–Fock then made a like search of its own for the pair, and gives the lower of its two results. MP2 and CCSD(T) weren't run on that search's states. Since r²SCAN doesn't keep Tc's d⁵s², every method, with MP2 and CCSD(T), was also run under about 15 eV from the free atoms' Hartree–Fock orbitals, with Tc in that state and any spins opposed, and gives its lowest result.", "correlated_methods": "CCSD(T) is unrestricted MP2 in the triple-zeta basis, plus the difference between CCSD(T) and MP2 in the double-zeta one, without its highest empty orbitals. For the pair it's the lowest over the configurations that are lowest in r²SCAN, ωB97M-V or MP2. A run with an amplitude over 0.6 has broken down, and isn't counted, for the pair or for an atom. CCSD(T) also needs the same Hartree–Fock determinant in both bases. So under 100 eV it isn't given where a jump in the difference between their MP2 correlation energies suggests otherwise, as at about 0.2% of points. MP2 and CCSD(T) correlate the outer 33 of the 71 electrons, and are given only at distances where a gap still lies between those and the rest. In MP2 tests of four heavy pairs that freeze shallow shells, that raised the repulsion by up to 4% at 20 to 110 eV, and by up to 16% at a few eV.", "formulas": "ZBL, Kr–C and Molière aren't calculations of this pair. They're the general screened Coulomb formulas that simulators of sputtering and implantation use, with the last two on Firsov's screening length, as in SDTrimSP's manual (Mutzke et al., report IPP 2019-02).", "numerical_checks": "A sample of 89 pairs was searched again, about twice as widely. Atoms with open d shells are the hardest to search, and there is one such atom in 39 of those pairs, and two in 14. Of the sample's 1845 distances, the second search was over 0.05 eV lower at 5 (at worst by 0.08 eV, for Mg–La at 2.2 Å, or 4% of its energy of 2.11 eV), and the first at 4 (at worst by 0.12 eV, for Br–Zr at 2 Å, or 7.1% of its energy of -1.67 eV). At 24 test geometries of 12 pairs, a much finer grid, exact integrals on the same density, and dropping fewer nearly dependent functions each moved r²SCAN's repulsion by at most 0.004 eV, and at most 0.7%.", "lab_check": "This sort of pair hasn't been checked against measurements, which we have only for pairs of noble gases. Pairs of noble gases missed our check against 26 curves of 14 pairs, which were fitted to the scattering of fast beams between 1954 and 1974, and mostly come from one review (Leonas, Sov. Phys. Usp. 15, 266 (1973)). At the middles of those curves, from 0.4 to 78 eV, r²SCAN's closest approach is off by a mean 5.4% (the mark was 5%, the signed mean is +3.7% and the worst 13%), CCSD(T)'s by 5.4% and the ZBL formula's by 9.7%. In its changes between pairs, of a mean 0.61 Å, r²SCAN is off by 21% (the mark was a third), with the right sign in 219 of the 222 over 0.1 Å.", "doubts": ["Some of these results are doubtful; see the notes after them."], "free_atoms_in_r²SCAN": {"Ni": {"spin": 2, "highest_filled_level_eV": -5.01}, "Tc": {"spin": 5, "highest_filled_level_eV": -3.62}}, "energies_eV": [{"distance_Å": 0.3, "r²SCAN": 7744.4, "LDA": 7725.3, "PBE0": 7739.7, "ωB97M-V": 7744.3, "Hartree–Fock": 7751.7, "MP2": 7749.9, "CCSD(T)": 7749.6, "ZBL": 7863.2, "Kr–C": 7696.6, "Molière": 8038.5}, {"distance_Å": 0.35, "r²SCAN": 5199.1, "LDA": 5184.0, "PBE0": 5196.1, "ωB97M-V": 5199.7, "Hartree–Fock": 5207.3, "MP2": 5203.6, "CCSD(T)": 5203.9, "ZBL": 5302.0, "Kr–C": 5203.9, "Molière": 5666.8}, {"distance_Å": 0.4, "r²SCAN": 3607.7, "LDA": 3594.7, "PBE0": 3604.8, "ωB97M-V": 3607.9, "Hartree–Fock": 3613.7, "MP2": 3611.6, "CCSD(T)": 3611.1, "ZBL": 3698.1, "Kr–C": 3630.4, "Molière": 4123.2}, {"distance_Å": 0.45, "r²SCAN": 2569.2, "LDA": 2558.2, "PBE0": 2566.6, "ωB97M-V": 2569.3, "Hartree–Fock": 2573.6, "MP2": 2572.6, "CCSD(T)": 2571.9, "ZBL": 2650.4, "Kr–C": 2597.2, "Molière": 3068.9}, {"distance_Å": 0.5, "r²SCAN": 1883.1, "LDA": 1874.0, "PBE0": 1881.3, "ωB97M-V": 1883.7, "Hartree–Fock": 1887.9, "MP2": 1886.4, "CCSD(T)": 1885.9, "ZBL": 1942.1, "Kr–C": 1897.3, "Molière": 2322.7}, {"distance_Å": 0.6, "r²SCAN": 1016.2, "LDA": 1009.7, "PBE0": 1015.1, "ωB97M-V": 1016.9, "Hartree–Fock": 1020.4, "MP2": 1017.8, "CCSD(T)": 1017.6, "ZBL": 1098.5, "Kr–C": 1064.8, "Molière": 1378.4}, {"distance_Å": 0.7, "r²SCAN": 545.7, "LDA": 541.2, "PBE0": 545.1, "ωB97M-V": 546.3, "Hartree–Fock": 549.1, "MP2": 546.5, "CCSD(T)": 546.4, "ZBL": 654.7, "Kr–C": 629.6, "Molière": 844.9}, {"distance_Å": 0.8, "r²SCAN": 307.8, "LDA": 304.3, "PBE0": 307.5, "ωB97M-V": 308.4, "Hartree–Fock": 311.6, "MP2": 308.3, "CCSD(T)": 308.4, "ZBL": 405.6, "Kr–C": 387.1, "Molière": 529.5}, {"distance_Å": 0.9, "r²SCAN": 180.9, "LDA": 177.7, "PBE0": 180.7, "ωB97M-V": 181.5, "Hartree–Fock": 185.4, "MP2": 181.0, "CCSD(T)": 181.6, "ZBL": 259.0, "Kr–C": 245.1, "Molière": 337.3}, {"distance_Å": 1.0, "r²SCAN": 108.5, "LDA": 105.2, "PBE0": 108.3, "ωB97M-V": 108.9, "Hartree–Fock": 114.2, "MP2": 108.1, "CCSD(T)": 109.1, "ZBL": 169.6, "Kr–C": 158.6, "Molière": 217.6}, {"distance_Å": 1.1, "r²SCAN": 65.12, "LDA": 61.82, "PBE0": 65.08, "ωB97M-V": 65.57, "Hartree–Fock": 72.09, "MP2": 64.05, "CCSD(T)": 65.74, "ZBL": 113.4, "Kr–C": 104.4, "Molière": 141.8}, {"distance_Å": 1.2, "r²SCAN": 38.77, "LDA": 35.5, "PBE0": 38.92, "ωB97M-V": 39.33, "Hartree–Fock": 46.75, "MP2": 37.0, "CCSD(T)": 39.43, "ZBL": 77.29, "Kr–C": 69.59, "Molière": 93.2}, {"distance_Å": 1.3, "r²SCAN": 22.62, "LDA": 19.62, "PBE0": 23.16, "ωB97M-V": 23.51, "Hartree–Fock": 31.39, "MP2": 20.67, "CCSD(T)": 23.47, "ZBL": 53.58, "Kr–C": 46.87, "Molière": 61.68}, {"distance_Å": 1.4, "r²SCAN": 12.75, "LDA": 10.02, "PBE0": 13.44, "ωB97M-V": 13.92, "Hartree–Fock": 22.02, "MP2": 10.26, "CCSD(T)": 13.78, "ZBL": 37.72, "Kr–C": 31.83, "Molière": 41.06}, {"distance_Å": 1.5, "r²SCAN": 6.742, "LDA": 4.107, "PBE0": 7.481, "ωB97M-V": 7.973, "Hartree–Fock": 15.94, "MP2": 4.763, "CCSD(T)": 7.719, "ZBL": 26.95, "Kr–C": 21.76, "Molière": 27.47}, {"distance_Å": 1.6, "r²SCAN": 2.718, "LDA": 0.414, "PBE0": 3.667, "ωB97M-V": 4.334, "Hartree–Fock": 11.37, "MP2": 1.503, "CCSD(T)": 3.958, "ZBL": 19.5, "Kr–C": 14.95, "Molière": 18.46}, {"distance_Å": 1.8, "r²SCAN": -1.276, "LDA": -3.388, "PBE0": -0.415, "ωB97M-V": 0.234, "Hartree–Fock": 6.19, "MP2": -1.672, "CCSD(T)": -0.242, "ZBL": 10.58, "Kr–C": 7.156, "Molière": 8.435}, {"distance_Å": 2.0, "r²SCAN": -2.53, "LDA": -4.481, "PBE0": -1.731, "ωB97M-V": -1.083, "Hartree–Fock": 3.491, "MP2": -1.816, "CCSD(T)": -1.691, "ZBL": 5.969, "Kr–C": 3.472, "Molière": 3.902}], "closest_approach": {"about": "The turning point of a head-on collision with that energy in the centre-of-mass frame, by interpolating each method's energies.", "values": [{"energy_eV": 1, "distance_Å": {"r²SCAN": 1.663, "LDA": 1.58, "PBE0": 1.704, "ωB97M-V": 1.742, "MP2": 1.619, "CCSD(T)": 1.717, "ZBL": 2.695, "Kr–C": 2.351, "Molière": 2.359}, "formulas'_errors_in_%_of_r²SCAN's_distance": {"ZBL": 62.1, "Kr–C": 41.4, "Molière": 41.9}, "of_the_methods_but_Hartree–Fock": {"spread_in_%_of_r²SCAN's_distance": 9.7, "against_ZBL": "all stop the atoms closer together"}}, {"energy_eV": 3, "distance_Å": {"r²SCAN": 1.591, "LDA": 1.525, "PBE0": 1.622, "ωB97M-V": 1.647, "MP2": 1.548, "CCSD(T)": 1.632, "ZBL": 2.256, "Kr–C": 2.041, "Molière": 2.069}, "formulas'_errors_in_%_of_r²SCAN's_distance": {"ZBL": 41.8, "Kr–C": 28.3, "Molière": 30.0}, "of_the_methods_but_Hartree–Fock": {"spread_in_%_of_r²SCAN's_distance": 7.6, "against_ZBL": "all stop the atoms closer together"}}, {"energy_eV": 10, "distance_Å": {"r²SCAN": 1.44, "LDA": 1.4, "PBE0": 1.452, "ωB97M-V": 1.46, "Hartree–Fock": 1.64, "MP2": 1.404, "CCSD(T)": 1.457, "ZBL": 1.819, "Kr–C": 1.709, "Molière": 1.756}, "formulas'_errors_in_%_of_r²SCAN's_distance": {"ZBL": 26.3, "Kr–C": 18.6, "Molière": 21.9}, "of_the_methods_but_Hartree–Fock": {"spread_in_%_of_r²SCAN's_distance": 4.2, "against_ZBL": "all stop the atoms closer together"}}, {"energy_eV": 30, "distance_Å": {"r²SCAN": 1.248, "LDA": 1.229, "PBE0": 1.25, "ωB97M-V": 1.253, "Hartree–Fock": 1.312, "MP2": 1.237, "CCSD(T)": 1.253, "ZBL": 1.468, "Kr–C": 1.415, "Molière": 1.478}, "formulas'_errors_in_%_of_r²SCAN's_distance": {"ZBL": 17.6, "Kr–C": 13.4, "Molière": 18.4}, "of_the_methods_but_Hartree–Fock": {"spread_in_%_of_r²SCAN's_distance": 1.9, "against_ZBL": "all stop the atoms closer together"}}, {"energy_eV": 100, "distance_Å": {"r²SCAN": 1.016, "LDA": 1.01, "PBE0": 1.016, "ωB97M-V": 1.017, "Hartree–Fock": 1.028, "MP2": 1.015, "CCSD(T)": 1.017, "ZBL": 1.132, "Kr–C": 1.11, "Molière": 1.183}, "formulas'_errors_in_%_of_r²SCAN's_distance": {"ZBL": 11.4, "Kr–C": 9.3, "Molière": 16.4}, "of_the_methods_but_Hartree–Fock": {"spread_in_%_of_r²SCAN's_distance": 0.7, "against_ZBL": "all stop the atoms closer together"}}, {"energy_eV": 300, "distance_Å": {"r²SCAN": 0.805, "LDA": 0.803, "PBE0": 0.804, "ωB97M-V": 0.805, "Hartree–Fock": 0.807, "MP2": 0.805, "CCSD(T)": 0.805, "ZBL": 0.867, "Kr–C": 0.855, "Molière": 0.927}, "formulas'_errors_in_%_of_r²SCAN's_distance": {"ZBL": 7.7, "Kr–C": 6.3, "Molière": 15.1}, "of_the_methods_but_Hartree–Fock": {"spread_in_%_of_r²SCAN's_distance": 0.3, "against_ZBL": "all stop the atoms closer together"}}, {"energy_eV": 1000, "distance_Å": {"r²SCAN": 0.603, "LDA": 0.602, "PBE0": 0.602, "ωB97M-V": 0.603, "Hartree–Fock": 0.603, "MP2": 0.603, "CCSD(T)": 0.603, "ZBL": 0.618, "Kr–C": 0.611, "Molière": 0.665}, "formulas'_errors_in_%_of_r²SCAN's_distance": {"ZBL": 2.5, "Kr–C": 1.5, "Molière": 10.3}, "of_the_methods_but_Hartree–Fock": {"spread_in_%_of_r²SCAN's_distance": 0.2, "against_ZBL": "all stop the atoms closer together"}}, {"energy_eV": 3000, "distance_Å": {"r²SCAN": 0.4267, "LDA": 0.4261, "PBE0": 0.4265, "ωB97M-V": 0.4267, "Hartree–Fock": 0.4269, "MP2": 0.4268, "CCSD(T)": 0.4268, "ZBL": 0.431, "Kr–C": 0.4281, "Molière": 0.454}, "formulas'_errors_in_%_of_r²SCAN's_distance": {"ZBL": 1.0, "Kr–C": 0.3, "Molière": 6.4}, "of_the_methods_but_Hartree–Fock": {"spread_in_%_of_r²SCAN's_distance": 0.2, "against_ZBL": "all stop the atoms closer together"}}]}, "momentum_transfer_cross_section": {"about": "The classical scattering integral of 1 − cos θ over the impact area, at that energy in the centre-of-mass frame, by our own quadrature. A calculated curve counts only where it's positive, so the pair's attraction is left out. The nuclear stopping is the energy that the moving atom loses to one at rest, integrated over the impact area, and so is that area times half its loss in a head-on collision. It's for the elements' mean masses, and leaves out electronic stopping.", "values": [{"energy_eV": 100, "area_Å²": {"r²SCAN": 3.72, "LDA": 3.66, "PBE0": 3.71, "ωB97M-V": 3.72, "MP2": 3.7, "CCSD(T)": 3.72, "ZBL": 4.71, "Kr–C": 4.5, "Molière": 5.04}, "formulas'_errors_in_%_of_r²SCAN's_area": {"ZBL": 26.7, "Kr–C": 21.1, "Molière": 35.5}, "nuclear_stopping": {"Ni on Tc": {"energy_in_the_laboratory_eV": 160, "eV_Å²": {"r²SCAN": 279.0, "ZBL": 353.0}}, "Tc on Ni": {"energy_in_the_laboratory_eV": 267, "eV_Å²": {"r²SCAN": 465.0, "ZBL": 589.0}}}}, {"energy_eV": 300, "area_Å²": {"r²SCAN": 2.4, "LDA": 2.38, "PBE0": 2.39, "ωB97M-V": 2.4, "MP2": 2.4, "CCSD(T)": 2.4, "ZBL": 2.83, "Kr–C": 2.76, "Molière": 3.2}, "formulas'_errors_in_%_of_r²SCAN's_area": {"ZBL": 18.1, "Kr–C": 14.9, "Molière": 33.3}, "nuclear_stopping": {"Ni on Tc": {"energy_in_the_laboratory_eV": 480, "eV_Å²": {"r²SCAN": 539.0, "ZBL": 637.0}}, "Tc on Ni": {"energy_in_the_laboratory_eV": 800, "eV_Å²": {"r²SCAN": 899.0, "ZBL": 1060.0}}}}, {"energy_eV": 1000, "area_Å²": {"r²SCAN": 1.37, "LDA": 1.37, "PBE0": 1.37, "ωB97M-V": 1.37, "MP2": 1.37, "CCSD(T)": 1.37, "ZBL": 1.5, "Kr–C": 1.47, "Molière": 1.74}, "formulas'_errors_in_%_of_r²SCAN's_area": {"ZBL": 9.0, "Kr–C": 6.8, "Molière": 26.8}, "nuclear_stopping": {"Ni on Tc": {"energy_in_the_laboratory_eV": 1599, "eV_Å²": {"r²SCAN": 1030.0, "ZBL": 1120.0}}, "Tc on Ni": {"energy_in_the_laboratory_eV": 2668, "eV_Å²": {"r²SCAN": 1720.0, "ZBL": 1870.0}}}}, {"energy_eV": 3000, "area_Å²": {"r²SCAN": 0.745, "LDA": 0.743, "PBE0": 0.744, "ωB97M-V": 0.745, "MP2": 0.746, "CCSD(T)": 0.745, "ZBL": 0.762, "Kr–C": 0.75, "Molière": 0.871}, "formulas'_errors_in_%_of_r²SCAN's_area": {"ZBL": 2.3, "Kr–C": 0.8, "Molière": 16.9}, "nuclear_stopping": {"Ni on Tc": {"energy_in_the_laboratory_eV": 4798, "eV_Å²": {"r²SCAN": 1670.0, "ZBL": 1710.0}}, "Tc on Ni": {"energy_in_the_laboratory_eV": 8004, "eV_Å²": {"r²SCAN": 2790.0, "ZBL": 2860.0}}}}]}, "electronic_states": {"about": "In r²SCAN. The screening is the energy as a share of the bare nuclei's repulsion. The spin is the excess of electrons with one spin over those with the other, or 2S. Where S² is well over S(S + 1), the determinant mixes several spin states, and its spin needn't be the true ground state's. Other methods' spins are given where their lowest configuration's differs. A dipole is positive if the second atom's end is. The next configuration's energy is over the lowest's, and is given only where one that was run lies within 1 eV. It has to differ in its numbers of σ, π, δ or φ electrons, or of doubly filled orbitals.", "values": [{"distance_Å": 0.3, "screening": 0.134, "electrons": "29 σ, 30 π, 12 δ", "spin": 3, "S²": 3.75, "highest_filled_level_eV": -3.43, "dipole_D": 0.05, "next_configuration_eV": 0.54, "starts_tried": 11}, {"distance_Å": 0.35, "screening": 0.105, "electrons": "29 σ, 30 π, 12 δ", "spin": 3, "S²": 3.75, "highest_filled_level_eV": -4.17, "dipole_D": 0.62, "starts_tried": 12}, {"distance_Å": 0.4, "screening": 0.0832, "electrons": "29 σ, 30 π, 12 δ", "spin": 3, "S²": 3.75, "highest_filled_level_eV": -4.45, "dipole_D": 1.35, "next_configuration_eV": 0.88, "starts_tried": 12}, {"distance_Å": 0.45, "screening": 0.0667, "electrons": "29 σ, 30 π, 12 δ", "spin": 3, "S²": 3.76, "highest_filled_level_eV": -4.6, "dipole_D": 1.45, "next_configuration_eV": 0.61, "starts_tried": 13}, {"distance_Å": 0.5, "screening": 0.0543, "electrons": "29 σ, 30 π, 12 δ", "spin": 3, "S²": 3.76, "highest_filled_level_eV": -4.58, "dipole_D": 2.01, "next_configuration_eV": 0.74, "starts_tried": 13}, {"distance_Å": 0.6, "screening": 0.0352, "electrons": "30 σ, 30 π, 11 δ", "spin": 3, "S²": 3.77, "highest_filled_level_eV": -4.56, "dipole_D": 2.73, "spin_in_other_methods": {"LDA": 1, "ωB97M-V": 1, "MP2": 1, "CCSD(T)": 1}, "next_configuration_eV": 0.32, "starts_tried": 23}, {"distance_Å": 0.7, "screening": 0.022, "electrons": "30 σ, 30 π, 11 δ", "spin": 3, "S²": 3.77, "highest_filled_level_eV": -4.25, "dipole_D": 2.8, "next_configuration_eV": 0.89, "starts_tried": 27}, {"distance_Å": 0.8, "screening": 0.0142, "electrons": "30 σ, 30 π, 11 δ", "spin": 3, "S²": 3.78, "highest_filled_level_eV": -4.47, "dipole_D": 2.93, "next_configuration_eV": 0.73, "starts_tried": 25}, {"distance_Å": 0.9, "screening": 0.00939, "electrons": "30 σ, 30 π, 11 δ", "spin": 3, "S²": 3.83, "highest_filled_level_eV": -4.54, "dipole_D": 2.72, "spin_in_other_methods": {"LDA": 1, "MP2": 1}, "next_configuration_eV": 0.38, "starts_tried": 26}, {"distance_Å": 1.0, "screening": 0.00626, "electrons": "30 σ, 30 π, 11 δ", "spin": 3, "S²": 3.92, "highest_filled_level_eV": -4.54, "dipole_D": 2.45, "spin_in_other_methods": {"LDA": 1, "PBE0": 1, "ωB97M-V": 1, "MP2": 1, "CCSD(T)": 1}, "next_configuration_eV": 0.05, "starts_tried": 20}, {"distance_Å": 1.1, "screening": 0.00413, "electrons": "30 σ, 29 π, 12 δ", "spin": 1, "S²": 0.8, "highest_filled_level_eV": -3.68, "dipole_D": 2.61, "spin_in_other_methods": {"Hartree–Fock": 3}, "next_configuration_eV": 0.1, "starts_tried": 19}, {"distance_Å": 1.2, "screening": 0.00268, "electrons": "30 σ, 29 π, 12 δ", "spin": 1, "S²": 0.8, "highest_filled_level_eV": -3.65, "dipole_D": 2.51, "next_configuration_eV": 0.01, "starts_tried": 39}, {"distance_Å": 1.3, "screening": 0.0017, "electrons": "30 σ, 30 π, 11 δ", "spin": 3, "S²": 3.85, "highest_filled_level_eV": -4.15, "dipole_D": 2.26, "spin_in_other_methods": {"LDA": 1, "PBE0": 1, "ωB97M-V": 1, "MP2": 1, "CCSD(T)": 1}, "next_configuration_eV": 0.25, "starts_tried": 40}, {"distance_Å": 1.4, "screening": 0.00103, "electrons": "30 σ, 30 π, 11 δ", "spin": 3, "S²": 3.77, "highest_filled_level_eV": -4.04, "dipole_D": 2.25, "spin_in_other_methods": {"MP2": 1}, "next_configuration_eV": 0.51, "starts_tried": 28}, {"distance_Å": 1.5, "screening": 0.000583, "electrons": "30 σ, 30 π, 11 δ", "spin": 3, "S²": 3.76, "highest_filled_level_eV": -3.72, "dipole_D": 2.05, "spin_in_other_methods": {"Hartree–Fock": 5}, "next_configuration_eV": 0.03, "starts_tried": 42}, {"distance_Å": 1.6, "screening": 0.000251, "electrons": "31 σ, 30 π, 10 δ", "spin": 5, "S²": 8.78, "highest_filled_level_eV": -4.16, "dipole_D": 1.14, "spin_in_other_methods": {"MP2": 3}, "next_configuration_eV": 0.35, "starts_tried": 34}, {"distance_Å": 1.8, "screening": -0.000132, "electrons": "31 σ, 30 π, 10 δ", "spin": 5, "S²": 8.81, "highest_filled_level_eV": -4.33, "dipole_D": 0.92, "spin_in_other_methods": {"Hartree–Fock": 7, "MP2": 3}, "next_configuration_eV": 0.75, "starts_tried": 34}, {"distance_Å": 2.0, "screening": -0.000292, "electrons": "31 σ, 30 π, 10 δ", "spin": 5, "S²": 8.84, "highest_filled_level_eV": -4.24, "dipole_D": 0.8, "spin_in_other_methods": {"Hartree–Fock": 7, "MP2": 3}, "next_configuration_eV": 0.92, "starts_tried": 37}]}, "convergence_with_the_basis": [{"distance_Å": 0.45, "r²SCAN_eV": {"double_zeta": 2601.3, "triple_zeta": 2569.2, "quadruple_zeta": 2564.5}, "triple_over_quadruple_in_%": 0.2}, {"distance_Å": 0.8, "r²SCAN_eV": {"double_zeta": 311.5, "triple_zeta": 307.8, "quadruple_zeta": 307.0}, "triple_over_quadruple_in_%": 0.3}, {"distance_Å": 1.3, "r²SCAN_eV": {"double_zeta": 23.12, "triple_zeta": 22.62, "quadruple_zeta": 22.47}, "triple_over_quadruple_in_%": 0.6}, {"distance_Å": 1.6, "r²SCAN_eV": {"double_zeta": 2.827, "triple_zeta": 2.718, "quadruple_zeta": 2.722}, "triple_over_quadruple_in_%": -0.1}], "against_VASP": {"about": "How close VASP's PAW files can come. These are other runs than those above: r²SCAN without spin and with Fermi smearing of 0.3 eV, for the pair and its atoms, so that both codes treat spin and occupations alike. The values are free energies. VASP had its PBE-made files, a cubic box of 11 Å and the stated cutoff. Its error is against PySCF with all electrons, and includes those of its frozen cores, its overlapping spheres, its cutoff and its box, and that of PySCF's basis. The box's reached 3.5% in tests with Cs, at 3 eV. VASP's error is given as a percentage only where the all-electron repulsion is over 3 eV. A null is a run that didn't converge or finish, as VASP's may not where its spheres overlap far.", "values": [{"distance_Å": 0.9, "all_electrons_eV": 177.8, "VASP_eV": {"Ni and Tc at 400 eV": 9.698, "Ni_pv and Tc_pv at 400 eV": 196.8, "Ni_sv_GW and Tc_sv_GW at 900 eV": 243.9}, "error_in_%": {"Ni and Tc at 400 eV": -94.5, "Ni_pv and Tc_pv at 400 eV": 10.6, "Ni_sv_GW and Tc_sv_GW at 900 eV": 37.1}}, {"distance_Å": 1.0, "all_electrons_eV": 105.2, "VASP_eV": {"Ni and Tc at 400 eV": -0.392, "Ni_pv and Tc_pv at 400 eV": 104.9, "Ni_sv_GW and Tc_sv_GW at 900 eV": 132.6}, "error_in_%": {"Ni and Tc at 400 eV": -100.4, "Ni_pv and Tc_pv at 400 eV": -0.3, "Ni_sv_GW and Tc_sv_GW at 900 eV": 26.0}}, {"distance_Å": 1.1, "all_electrons_eV": 61.81, "VASP_eV": {"Ni and Tc at 400 eV": -2.315, "Ni_pv and Tc_pv at 400 eV": 55.37, "Ni_sv_GW and Tc_sv_GW at 900 eV": 72.04}, "error_in_%": {"Ni and Tc at 400 eV": -103.7, "Ni_pv and Tc_pv at 400 eV": -10.4, "Ni_sv_GW and Tc_sv_GW at 900 eV": 16.6}}, {"distance_Å": 1.2, "all_electrons_eV": 35.43, "VASP_eV": {"Ni and Tc at 400 eV": -1.259, "Ni_pv and Tc_pv at 400 eV": 30.17, "Ni_sv_GW and Tc_sv_GW at 900 eV": 39.21}, "error_in_%": {"Ni and Tc at 400 eV": -103.6, "Ni_pv and Tc_pv at 400 eV": -14.8, "Ni_sv_GW and Tc_sv_GW at 900 eV": 10.7}}, {"distance_Å": 1.3, "all_electrons_eV": 19.45, "VASP_eV": {"Ni and Tc at 400 eV": 0.017, "Ni_pv and Tc_pv at 400 eV": 17.15, "Ni_sv_GW and Tc_sv_GW at 900 eV": 20.85}, "error_in_%": {"Ni and Tc at 400 eV": -99.9, "Ni_pv and Tc_pv at 400 eV": -11.8, "Ni_sv_GW and Tc_sv_GW at 900 eV": 7.2}}, {"distance_Å": 1.4, "all_electrons_eV": 9.804, "VASP_eV": {"Ni and Tc at 400 eV": 0.443, "Ni_pv and Tc_pv at 400 eV": 9.648, "Ni_sv_GW and Tc_sv_GW at 900 eV": 10.32}, "error_in_%": {"Ni and Tc at 400 eV": -95.5, "Ni_pv and Tc_pv at 400 eV": -1.6, "Ni_sv_GW and Tc_sv_GW at 900 eV": 5.3}}, {"distance_Å": 1.5, "all_electrons_eV": 3.975, "VASP_eV": {"Ni and Tc at 400 eV": -0.097, "Ni_pv and Tc_pv at 400 eV": 4.687, "Ni_sv_GW and Tc_sv_GW at 900 eV": 4.203}, "error_in_%": {"Ni and Tc at 400 eV": -102.4, "Ni_pv and Tc_pv at 400 eV": 17.9, "Ni_sv_GW and Tc_sv_GW at 900 eV": 5.7}}, {"distance_Å": 1.6, "all_electrons_eV": 0.448, "VASP_eV": {"Ni and Tc at 400 eV": -1.18, "Ni_pv and Tc_pv at 400 eV": 1.195, "Ni_sv_GW and Tc_sv_GW at 900 eV": 0.582}}, {"distance_Å": 1.8, "all_electrons_eV": -2.896, "VASP_eV": {"Ni and Tc at 400 eV": -3.144, "Ni_pv and Tc_pv at 400 eV": -2.666, "Ni_sv_GW and Tc_sv_GW at 900 eV": -2.826}}, {"distance_Å": 2.0, "all_electrons_eV": -3.828, "VASP_eV": {"Ni and Tc at 400 eV": -3.85, "Ni_pv and Tc_pv at 400 eV": -3.784, "Ni_sv_GW and Tc_sv_GW at 900 eV": -3.786}}, {"distance_Å": 2.2, "all_electrons_eV": -3.757, "VASP_eV": {"Ni and Tc at 400 eV": -3.729, "Ni_pv and Tc_pv at 400 eV": -3.74, "Ni_sv_GW and Tc_sv_GW at 900 eV": -3.727}}]}, "notes_on_the_results": {"doubts": ["The free Ni atom was run several times, for different pairs, and ended in determinants within 0.001 eV of each other, which differ in how its open shell is filled. Their highest filled levels run from -5.02 to -4.99 eV, so that level is unsure by 0.6%.", "r²SCAN's lowest free Tc atom has a hybrid of s and dz², where Hartree–Fock's and CCSD(T)'s is d⁵s². So their curves end in unlike atoms, and r²SCAN's last few eV are less sure, as are the formulas' errors against them.", "At 0.8, 0.9, 1, 1.1, 1.2, 1.3, 1.4, 1.6, 1.8, 2 Å a coupled-cluster amplitude is over 0.25, so one determinant describes the pair poorly, and MP2 and CCSD(T) are less sure there.", "At 1.3, 1.4, 1.5, 1.6 Å MP2 is over 1.5 eV and over 10% from CCSD(T), so its second order isn't enough there."]}, "run_times": ["a free atom's levels in PySCF, in r²SCAN and then Hartree–Fock, to choose its frozen core, 2 runs (1 atoms): 6 to 14 s each on 16 vCPUs (AMD EPYC).", "all-electron runs of a free atom in PySCF: a search of its configurations in r²SCAN, and then LDA, PBE0, ωB97M-V, Hartree–Fock, MP2 and CCSD(T), 2 runs (1 atoms): 123 to 128 s each on 16 vCPUs (AMD EPYC).", "all-electron runs of the pair at each distance in PySCF: a search of its configurations in r²SCAN, and then LDA, PBE0, ωB97M-V, Hartree–Fock, MP2 and CCSD(T) (2 atoms): 10,324 s on 32 vCPUs (AMD EPYC).", "a search of the pair's configurations, in all-electron Hartree–Fock in PySCF (2 atoms): 3,938 s on 16 vCPUs (AMD EPYC).", "all-electron runs of a free atom in PySCF, from each high-spin filling of its s and d orbitals: r²SCAN, LDA, PBE0, ωB97M-V, Hartree–Fock, MP2 and CCSD(T), 2 runs (1 atoms): 142 to 650 s each on 16 vCPUs (AMD EPYC, Intel Xeon).", "all-electron runs of the pair in PySCF, in each method, from its free atoms' Hartree–Fock orbitals (2 atoms): 4,188 s on 16 vCPUs (Intel Xeon).", "all-electron r²SCAN single points without spin in PySCF, of the pair and its atoms (2 atoms): 214 s on 16 vCPUs (AMD EPYC)."]}